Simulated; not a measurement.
{"what": "The least recoil energy that knocks ZnCl off a surface, as in sputtering and in the ion step of plasma atomic layer etching", "surface": "bare wurtzite ZnO(10-10), then modified (O replaced by 2 Cl: 6 in the cell, or 4.5 per nm²)", "kick": "It's given to the group ZnCl, led by its Zn, with ligands that it shared with its neighbours, along the outward normal. All its atoms get the same velocity, whereas a real collision usually hits one. Of a recoil of the Zn alone, only 65% would be the motion of the group as a whole, so its threshold could be quite different.", "series": "Other records change the material, its ending, the modifier, its coverage, the kicked atoms or the angle.", "method": "Born–Oppenheimer molecular dynamics in plane-wave PAW DFT, with r²SCAN in VASP, a cutoff of 400 eV and no dipole correction. It has Γ alone, Gaussian smearing of 0.08 eV, whose free energy it follows, and the PAW files Cl, O and Zn.", "search": "The kicked atoms are given one common velocity, and the rest start still, at 0 K. Velocity Verlet moves them on VASP's forces, with no thermostat and a time step that keeps each move under about 0.1 Å. As bonds stretch, the electrons are solved again from spin-polarised starts, and a lower state is taken. A trial near the threshold then goes back to about where that state became the lower. The energy that it still gains is added to the outward motion of the kicked atoms and their ligands. A trial ends once the leading atom has turned back, or has come clear, with whatever it carries, by 2.5 Å more than the covalent radii's sum and at least 4 Å, or by 0.8 Å less once it's over the whole slab and pulled by under 0.2 eV/Å. One that does neither in 1.6 ps or 700 steps, or that nears the slab's next image, counts as not leaving. One that is clear counts as leaving if it has energy to spare. That is its kinetic energy along the normal, less the binding that remains and the numerical drift of the total energy, of which a hot molecule, or one with atoms that weren't kicked, is charged only its rise's share. The binding comes from the slab and the fragment calculated apart, each neutral and as it stands. Kicks are tried until one that takes it off and one that doesn't lie within 6%. That assumes that a stronger kick never does less, which can fail where the atom runs into others or can take them with it. Where that seemed likely, a weaker kick was tried too.", "limits": "This is one site and one direction, and counts only the first flight. What leaves is taken to be neutral, and the electrons stay in their lowest state that was found. Their total spin is free to change, which a real flight may be too quick for, and would then cost more. There are no vibrations, which would spread the threshold, and no spin–orbit coupling, which would lower it for a heavy open-shell atom. It isn't the ion energy at which sputtering begins, since an ion passes on only part of its energy, and that has to be turned outwards.", "check_against_measurements": "Three thresholds in r²SCAN were checked against electron-beam damage. A threshold's largest part is the energy to free an atom, which was checked by 24 elements' cohesive energies, without zero-point or spin–orbit terms. In r²SCAN those are a mean of 0.36 eV (6%) off, and the differences between elements 0.51 eV (25%), of which 94% have the right sign. The three thresholds meet the marks that were set beforehand, and those differences miss theirs, of 20%. Neither check has a surface of this sort, so it's unchecked.", "slab": "Zn₆₄Cl₁₂O₅₈, over 134 Å². The slab was cut from the bulk crystal, with 4 bilayers, of which the lowest 2 are held. Its back is bare and relaxed. The modified layer is the lowest, in r²SCAN+rVV10 in our DFT code, of those that learned potentials proposed after 20,543 trial structures. A plasma leaves a layer that is less ordered, and often thicker. Its lattice is r²SCAN+rVV10's, from our DFT code. Its free atoms were relaxed in r²SCAN in VASP, to a largest force of 0.04 eV/Å.", "threshold_in_r²SCAN": {"eV": 9.01, "between_eV": [8.703, 9.182], "found": "where the spare energy vanishes, by interpolation", "the_Zn_leaves_just_above_it_as": "Zn₂Cl₄"}, "the_kicked_atoms": {"about": "In r²SCAN, before the kick. Bonds are judged by distance, up to 1.25 times the covalent radii's sum, but none is counted between a compound's cations, and only one for an H on a non-metal. Bader's charges scatter by about 0.1 e between like atoms.", "kicked_mass_Da": 100.8, "depth_of_the_Zn_under_the_highest_atom_Å": 1.23, "bonds_to_the_rest_Å": {"Zn–O": [1.94], "Zn–Cl": [2.32, 2.39], "Cl–Zn": [2.36]}, "bonds_within_the_group_Å": {"Zn–Cl": [2.21]}, "Bader_charges_e": {"the_kicked_Zn": 1.19, "the_whole_group": 0.6, "mean_of_the_atoms_that_hold_it": {"Cl": -0.59, "O": -1.26, "Zn": 1.2}}, "the_slab's_gap_on_these_k_points_eV": 1.35}, "frozen_removal_energy": {"about": "The energy to take the kicked atoms far away with every atom frozen, theirs and the slab's, as single points on the r²SCAN structure. The slab and the free atoms are each neutral, and each the lowest that a few starting spins led to. The other methods start from r²SCAN's electronic states, and only rVV10 has long-range dispersion. Nothing relaxes, so it's more than a desorption energy.", "eV": {"r²SCAN": 6.34, "r²SCAN+rVV10": 6.63, "PBEsol": 6.14, "RPBE": 4.75, "HSE06": 6.44}, "the_methods": "agree that it costs energy", "spread_eV": 1.89, "spread_%_of_r²SCAN's": 29.7, "moments_in_r²SCAN_μB": {"free ZnCl": 1, "the slab that is left": 0.86}}, "trials_in_r²SCAN": [{"kick_eV": 8.703, "outcome": "Zn₂Cl₄ comes clear, but would fall back", "after_fs": 473, "steps_calculated": 164, "highest_rise_of_the_group's_centre_Å": 5.53, "binding_that_remains_eV": 0.08, "spare_eV": -0.15, "drift_of_the_total_energy_%_of_the_kick": 8.3}, {"kick_eV": 9.182, "outcome": "Zn₂Cl₄ leaves", "after_fs": 423, "steps_calculated": 149, "highest_rise_of_the_group's_centre_Å": 5.71, "binding_that_remains_eV": 0.08, "spare_eV": 0.08, "drift_of_the_total_energy_%_of_the_kick": 7.4}], "the_slowest_flight_that_left": {"about": "In r²SCAN, after the kick of 9.182 eV. The rise, the kinetic energy and the pull are along the normal, for the centre of mass of the kicked atoms with any ligands that hung on them, less any that have broken away. Their moment is that within the PAW spheres, which hold only part of it.", "columns": ["fs", "rise_Å", "kinetic_energy_eV", "the_cell's_potential_energy_eV", "pull_back_eV_per_Å", "moment_μB"], "rows": [[13.92, 0.57, 8.31, 0.85, 1.94, 0.0], [25.36, 1.02, 7.51, 1.57, 1.63, 0.0], [39.53, 1.54, 6.69, 2.22, 1.56, 0.0], [54.44, 2.05, 5.79, 2.79, 1.91, 0.0], [70.87, 2.58, 4.72, 3.52, 2.2, 0.0], [88.06, 3.06, 3.59, 3.83, 2.49, 0.0], [108.59, 3.55, 2.31, 4.43, 2.73, 0.0], [135.1, 4.01, 1.04, 4.17, 2.55, 0.0], [186.58, 4.52, 0.36, 5.0, -0.5, 0.0], [240.42, 5.03, 0.46, 5.25, 0.52, 0.0], [303.41, 5.51, 0.13, 5.71, 1.35, 0.0]], "hardest_pull_eV_per_Å": 2.78, "at_a_rise_of_Å": 3.72, "as_Zn₂Cl₄_comes_clear": {"angle_from_the_normal_deg": 45, "kinetic_energy_of_its_sideways_motion_eV": 0.44, "kinetic_energy_of_its_rotation_and_vibration_eV": 3.09, "kinetic_energy_of_the_slab_eV": 1.29, "largest_move_of_an_atom_of_the_slab_Å": 1.5}}, "tests_of_the_method": {"The frozen removal energy in r²SCAN on a shifted 2×2 mesh": {"eV": 6.37, "difference_eV": 0.03, "difference_%": 0.4}}, "structure": {"about": "In Å, with atoms counted from 0.", "cell": [[12.903, 0.0, 0.0], [0.0, 10.392, 0.0], [0.0, 0.0, 26.5]], "symbols": ["Zn", "Zn", "Zn", "Zn", "Zn", "Zn", "Zn", "Zn", "O", "O", "O", "O", "O", "O", "O", "O", "Zn", "Zn", "Zn", "Zn", "Zn", "Zn", "Zn", "Zn", "O", "O", "O", "O", "O", "O", "O", "O", "Zn", "Zn", "Zn", "Zn", "Zn", "Zn", "Zn", "Zn", "O", "O", "O", "O", "O", "O", "O", "O", "Zn", "Zn", "Zn", "Zn", "Zn", "Zn", "Zn", "Zn", "O", "O", "O", "O", "O", "O", "O", "O", "Zn", "Zn", "Zn", "Zn", "O", "O", "O", "O", "Zn", "Zn", "Zn", "Zn", "O", "O", "O", "O", "Zn", "Zn", "Zn", "Zn", "O", "O", "Zn", "Zn", "Zn", "Zn", "O", "Zn", "Zn", "Zn", "Zn", "O", "O", "O", "O", "Zn", "Zn", "Zn", "Zn", "O", "O", "O", "O", "Zn", "Zn", "Zn", "Zn", "O", "O", "Zn", "Zn", "Zn", "Zn", "O", "O", "O", "O", "Cl", "O", "Cl", "Cl", "Cl", "Cl", "Cl", "Cl", "Cl", "Cl", "Cl", "Cl", "Cl"], "positions": [[1.607, 5.359, 2.344], [1.607, 0.163, 2.344], [4.833, 5.359, 2.344], [4.833, 0.163, 2.344], [8.059, 5.359, 2.344], [8.059, 0.163, 2.344], [11.284, 5.359, 2.344], [11.284, 0.163, 2.344], [1.611, 1.972, 2.0], [1.611, 7.168, 2.0], [4.837, 1.972, 2.0], [4.837, 7.168, 2.0], [8.062, 1.972, 2.0], [8.062, 7.168, 2.0], [11.288, 1.972, 2.0], [11.288, 7.168, 2.0], [12.901, 2.578, 2.815], [12.901, 7.774, 2.815], [3.224, 2.578, 2.815], [3.224, 7.774, 2.815], [6.45, 2.578, 2.815], [6.45, 7.774, 2.815], [9.676, 2.578, 2.815], [9.676, 7.774, 2.815], [12.897, 4.541, 2.964], [12.897, 9.737, 2.964], [3.22, 4.541, 2.964], [3.22, 9.737, 2.964], [6.446, 4.541, 2.964], [6.446, 9.737, 2.964], [9.672, 4.541, 2.964], [9.672, 9.737, 2.964], [-0.001, 5.179, 4.878], [-0.001, 10.376, 4.878], [3.225, 5.179, 4.878], [3.225, 10.376, 4.878], [6.45, 5.179, 4.878], [6.45, 10.376, 4.878], [9.676, 5.179, 4.878], [9.676, 10.376, 4.878], [0.003, 1.941, 4.765], [0.003, 7.137, 4.765], [3.228, 1.941, 4.765], [3.228, 7.137, 4.765], [6.454, 1.941, 4.765], [6.454, 7.137, 4.765], [9.68, 1.941, 4.765], [9.68, 7.137, 4.765], [1.616, 2.556, 5.675], [1.616, 7.752, 5.675], [4.841, 2.556, 5.675], [4.841, 7.752, 5.675], [8.067, 2.556, 5.675], [8.067, 7.752, 5.675], [11.293, 2.556, 5.675], [11.293, 7.752, 5.675], [1.612, 4.53, 5.758], [1.612, 9.726, 5.758], [4.838, 4.53, 5.758], [4.838, 9.726, 5.758], [8.064, 4.53, 5.758], [8.064, 9.726, 5.758], [11.289, 4.53, 5.758], [11.289, 9.726, 5.758], [1.612, 5.172, 7.679], [1.597, 10.332, 7.644], [4.828, 5.121, 7.656], [4.829, 10.373, 7.627], [1.627, 1.914, 7.584], [1.649, 7.145, 7.562], [4.821, 1.945, 7.582], [4.831, 7.113, 7.588], [0.002, 2.575, 8.51], [-0.002, 7.692, 8.59], [3.215, 2.499, 8.593], [3.221, 7.785, 8.493], [0.008, 4.526, 8.568], [-0.026, 9.702, 8.57], [3.238, 4.5, 8.617], [3.24, 9.756, 8.625], [12.811, 5.184, 10.528], [0.074, 10.336, 10.419], [3.234, 4.971, 10.523], [3.03, 10.289, 10.526], [-0.008, 1.892, 10.366], [3.175, 1.917, 10.515], [1.512, 2.491, 11.423], [1.002, 7.957, 11.744], [4.849, 2.387, 11.415], [5.134, 4.726, 13.361], [4.87, 4.391, 11.465], [8.071, 5.127, 7.643], [8.065, 10.362, 7.664], [11.298, 5.137, 7.667], [11.29, 10.352, 7.625], [8.059, 1.932, 7.572], [8.066, 7.11, 7.569], [11.291, 1.926, 7.557], [11.298, 7.117, 7.556], [6.445, 2.557, 8.497], [6.452, 7.707, 8.483], [9.691, 2.563, 8.499], [9.689, 7.696, 8.489], [6.453, 4.531, 8.606], [6.437, 9.691, 8.594], [9.662, 4.534, 8.609], [9.672, 9.682, 8.589], [19.416, 4.943, 10.527], [6.345, 10.222, 10.445], [9.741, 4.95, 10.579], [9.782, 10.202, 10.444], [6.392, 1.829, 10.33], [9.736, 1.79, 10.31], [8.086, 2.22, 11.215], [8.175, 4.097, 13.344], [11.283, 2.477, 11.348], [14.317, 4.816, 13.279], [8.087, 4.193, 11.393], [11.338, 4.349, 11.381], [0.176, 7.042, 10.338], [1.517, -0.647, 11.489], [4.741, 10.034, 12.057], [1.612, 4.466, 11.391], [9.863, 7.251, 10.724], [13.794, 2.589, 13.677], [11.361, -0.332, 12.086], [13.366, 6.833, 13.677], [3.347, 5.16, 14.59], [6.586, 7.224, 10.716], [7.022, 5.802, 14.183], [6.013, 2.521, 13.607], [8.048, -0.284, 11.994], [9.703, 2.56, 13.658], [3.347, 7.25, 10.781]], "held_atoms": [0, 1, 2, 3, 4, 5, 6, 7, 8, 9, 10, 11, 12, 13, 14, 15, 16, 17, 18, 19, 20, 21, 22, 23, 24, 25, 26, 27, 28, 29, 30, 31, 32, 33, 34, 35, 36, 37, 38, 39, 40, 41, 42, 43, 44, 45, 46, 47, 48, 49, 50, 51, 52, 53, 54, 55, 56, 57, 58, 59, 60, 61, 62, 63], "kicked_atoms": [89, 127], "direction_of_the_kick": [0, 0, 1], "moves_of_over_0.2_Å_by_the_end_of_the_trial_at_9.182_eV": {"O 76": [-0.1, -0.07, -0.24], "Zn 80": [0.18, -0.07, -0.38], "O 85": [-0.09, -0.13, -0.14], "Zn 86": [-0.08, -0.07, -0.24], "Zn 88": [-0.11, -0.01, -0.25], "Zn 89": [3.27, -1.48, 5.65], "O 90": [0.07, -0.16, -0.27], "O 105": [-0.04, 0.11, 0.18], "Zn 107": [0.09, 0.06, 0.18], "Zn 109": [0.04, 0.19, 0.28], "Zn 110": [-0.1, 0.12, 0.14], "Zn 113": [-0.02, 0.38, -0.1], "Zn 114": [-1.51, -1.12, 3.33], "Zn 116": [-1.38, -0.3, -0.5], "O 117": [0.08, 0.17, 0.13], "O 122": [-0.1, -0.11, -0.15], "Cl 123": [0.13, 0.18, 0.12], "Cl 124": [-0.49, -0.19, -0.35], "Cl 125": [-0.07, 0.18, 0.12], "Cl 126": [-0.17, -0.26, -0.15], "Cl 127": [6.3, -2.98, 5.81], "Cl 129": [1.54, -1.16, 2.99], "Cl 130": [-0.17, 0.83, 5.11], "Cl 132": [-3.43, 0.02, 1.14]}}, "run_times": ["r²SCAN relaxation in VASP (134 atoms): 1,164 s on 32 vCPUs (AMD EPYC).", "single point in VASP (r²SCAN), 6 runs (128 to 134 atoms): 121 to 2,428 s each on 32 vCPUs (AMD EPYC, Intel Xeon).", "single points of a free atom or molecule in VASP, in several spin states (r²SCAN), 3 runs (2 to 6 atoms): 72 to 124 s each on 16 vCPUs (AMD EPYC).", "a leg of a r²SCAN trajectory in VASP, 8 runs (134 atoms): 4,056 to 4,972 s each on 32 vCPUs (AMD EPYC, Intel Xeon).", "single points in VASP (r²SCAN, r²SCAN+rVV10, PBEsol, RPBE), 2 runs (132 to 134 atoms): 337 to 1,550 s each on 32 vCPUs (AMD EPYC, Intel Xeon).", "single points of a free atom or molecule in VASP, in several spin states (r²SCAN, r²SCAN+rVV10, PBEsol, RPBE) (2 atoms): 104 s on 16 vCPUs (AMD EPYC).", "r²SCAN single point in VASP, with Bader's charges by critic2 (134 atoms): 267 s on 32 vCPUs (AMD EPYC).", "single points in VASP (r²SCAN, HSE06), 2 runs (132 to 134 atoms): 1,552 to 7,928 s each on 32 vCPUs (AMD EPYC).", "single points of a free atom or molecule in VASP, in several spin states (r²SCAN, HSE06) (2 atoms): 115 s on 16 vCPUs (AMD EPYC)."]}